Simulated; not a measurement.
{"formula": "BaCuSeF", "space_group": "P4/nmm", "property": "point defect", "of": {"defect": "Br on Se's site"}, "method": {"name": "DD-RSH-CAM supercell at one k-point, with the atoms held where r²SCAN left them after a search in PBEsol, and corrected for its size", "program": "VASP 6.6.1, with our DFT code for the band gap and the permittivities, and pydefect 0.10.1 for the correction", "known_error": "Seventeen donors' levels were 0.19 eV from measured ones on average, but the six deeper than 0.1 eV were 0.4 off and the worst 1.7."}, "notes": ["Charges from +1 to −1 were calculated, in a supercell of 64 atoms whose images lie 11.9 Å apart. There, at one mean-value k-point, away from Γ, VASP relaxed nine defect structures with PBEsol, and then, with r²SCAN, the best at each charge that the defect held. A relaxation stops, often at its first step in the second functional, once it is predicted to gain under 4 meV more in the first or 8 meV in the second, and that gain is counted. One that runs out of steps may have up to 50 meV left. The size correction (after Kumagai and Oba) uses a static permittivity of 12.3 to 13.3 by axis.", "Only the nearest neighbours are listed, so longer bonds may be left out.", "The remaining notes are on the crystal's structure and ground state.", "r²SCAN puts Cu's and Ag's filled d levels too high, so such a compound's gap is typically 0.6 to 1.1 eV too narrow, and can close."], "structure": {"origin_choice": 2, "cell": {"a": 4.221, "c": 9.17}, "sites": [["Ba", "2c", 0.25, 0.25, 0.3288], ["Cu", "2a", 0.75, 0.25, 0], ["Se", "2c", 0.25, 0.25, 0.8483], ["F", "2b", 0.75, 0.25, 0.5]], "relaxed_in": "r²SCAN", "starting_structure": "a calculated one from the Materials Project"}, "values": {"host_band_gap_eV": 3.42, "stable_charges": [1, -1], "transition_levels": [{"charges": "+1/-1", "above_valence_band_eV": 2.81, "below_conduction_band_eV": 0.61}]}, "ground_state": {"method": "r²SCAN", "program": "our DFT code", "energy_above_hull_meV_per_atom": 0, "magnetic_order": "none"}, "notes_on_the_results": {"notes": ["VASP then ran DD-RSH-CAM on three of the defect's structures and on the perfect cell, with the atoms held. Those are the states that were stable in r²SCAN or might become so, and the hybrid hasn't tested any other charge. The valence-band top is the perfect cell's highest level, moved by r²SCAN's step from its k-point to the true top, and the gap of 3.4 eV is DD-RSH-CAM's by our DFT code. DD-RSH-CAM's share of exact exchange falls from 100% at short range to 18% at long range, which is the inverse of the crystal's electronic permittivity, and is half way between at 0.4 Å. In our tests DD-RSH-CAM gives Cu₂O its measured gap, but makes those of CuCl, CuBr and CuI 0.5 to 0.8 eV too wide.", "As the Fermi level rises through the gap, the defect's charge goes from +1 to −1. (+1/−1) lies 2.81 eV above the valence-band top and 0.61 eV below the conduction-band bottom. It takes more than one electron at once (negative U), and there the charge 0 lies 0.49 eV higher.", "Counting from the valence-band top, the study from r²SCAN's energies, in HSE06's gap of 2.5 eV, has (+1/−1) at 2.01 eV. That puts (+1/−1) 0.54 eV below HSE06's conduction-band bottom.", "At a charge of +1, it has 4 Cu at 3.08 to 3.13 Å, 4 Ba at 3.38 Å and 4 F at 3.71 Å, where Se had 4 Cu at 2.53 Å, 4 Ba at 3.40 Å and 4 F at 3.83 Å. At a charge of −1, it has 4 F at 3.05 to 3.08 Å, 5 Ba at 3.09 to 3.47 Å and 4 Cu at 3.11 to 3.36 Å, where Se had 4 Cu at 2.53 Å and 4 Ba at 3.40 Å, and lies 1.2 Å off the site, and 2 Cu atoms have moved 0.9 to 1.0 Å off their sites."]}, "run_times": {"this_property": ["Our DFT code, r²SCAN DFPT permittivity and Born charges with their ground state (8 atoms, 100 k-points, further k-points of its own for the field's response): 78 s on 4 vCPUs (AMD EPYC).", "Our DFT code, RPA@r²SCAN dielectric matrix at one q-point with its ground state (8 atoms, 4 k-points, 682 empty bands, 150 eV screening cutoff): 12 s on 16 vCPUs (AMD EPYC).", "Our DFT code, DD-RSH-CAM single point (8 atoms, 64 k-points): 38 s on 16 vCPUs (AMD EPYC).", "Our DFT code, r²SCAN single point (8 atoms, 64 k-points): 8 s on 4 vCPUs (AMD EPYC).", "Our DFT code, HSE06 single point (8 atoms, 64 k-points): 27 s on 16 vCPUs (AMD EPYC).", "Our DFT code, r²SCAN single point with band energies (8 atoms, 128 k-points, bands at 4 k-points): 11 s on 4 vCPUs (AMD EPYC).", "Our DFT code, r²SCAN DFPT Γ-point phonons, permittivity and Born charges with their ground state (8 atoms, 100 k-points, further k-points of its own for the field's response): 45 s on 16 vCPUs (AMD EPYC).", "pydefect, finite-size charge corrections, 10 runs: 2 to 4 s each on 4 vCPUs, summing to 25 s.", "Its runs, timed or not, include those on the perfect crystal, and the semilocal search for the defect's structures."]}}